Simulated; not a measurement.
{"formula": "MgZnSeS", "space_group": "P3m1", "property": "effective masses", "method": {"name": "r²SCAN without spin–orbit coupling or phonons, as the bare bands' conductivity masses, averaged over each edge's carriers at 300 K", "program": "The DFT code and BoltzTraP2 26.3.1", "known_error": "In our tests against HSE06 with spin–orbit coupling, r²SCAN's mean masses were 8% off for the electrons of 12 semiconductors and 13% off for the holes of nine, which were mostly too light."}, "notes": ["A carrier's mass is the harmonic mean over directions.", "The distance to the next band is the least at one k-point, among the states within 0.1 eV of the edge.", "Spin–orbit coupling splits a degenerate valence top, and can make the holes' density-of-states mass lighter.", "The remaining notes are on the crystal's structure and ground state.", "The gap in r²SCAN is typically 20 to 30% too narrow, by our tests."], "values": {"electron_mass_mₑ": 0.19, "electron_masses_by_direction_mₑ": {"in the ab plane": 0.17, "along c": 0.24}, "electron_density_of_states_mass_mₑ": 0.18, "effective_density_of_conduction_states_at_300_K_per_cm3": 2e+18, "conduction_bottom_at": "Γ", "distance_to_the_next_conduction_band_eV": 1.34, "hole_mass_mₑ": 0.96, "hole_masses_by_direction_mₑ": {"in the ab plane": 0.68, "along c": 5.4}, "hole_density_of_states_mass_mₑ": 2.0, "effective_density_of_valence_states_at_300_K_per_cm3": 7.3e+19, "valence_top_at": "Γ", "distance_to_the_next_valence_band_eV": 0.0}, "structure": {"cell": {"a": 4.017, "c": 6.525}, "sites": [["Mg", "1a", 0, 0, 0], ["Zn", "1b", "1/3", "2/3", 0.4746], ["Se", "1a", 0, 0, 0.6025], ["S", "1b", "1/3", "2/3", 0.116]], "relaxed_in": "r²SCAN", "starting_structure": "a calculated one, made by putting other elements into a structure from the Materials Project or the Crystallography Open Database and relaxing it with the learned potential PET-OMat"}, "ground_state": {"method": "r²SCAN", "program": "dft", "energy_above_hull_meV_per_atom": 24, "magnetic_order": "none"}, "notes_on_the_results": {"notes": ["Two bands meet at the valence top."]}, "run_times": {"this_property": ["r²SCAN single point with band energies, 6 runs (4 atoms, 144 k-points): from 6 s (bands at 53 k-points) to 9 s (bands at 320 k-points) on 4 vCPUs, summing to 48 s.", "BoltzTraP2, band interpolation and Boltzmann transport (4 atoms, 4 bands, 314 irreducible k-points): 66 s on 4 vCPUs (AMD EPYC).", "Together these used 7.6 vCPU-minutes."]}}